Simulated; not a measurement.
{"series": "Capture at the levels of Be_Al–v_N in wurtzite AlN", "what_changes": "the charge", "about": "These values are gathered from the members' own records, and the series may have further members that aren't given here. A pair of members is compared in the methods that have both. The methods disagree on it if two put it in opposite orders, each by more than any stated margin, and it's otherwise too close to tell if one is within that margin. Signs are counted likewise. A percentage is null where the mean size is within the margin. Agreement between methods doesn't show that they're right.", "quantities": [{"quantity": "the level above the valence band, in eV", "methods_and_checks": ["DFT, in supercells of 120 to 224 sites, with the screened hybrid HSE06, r²SCAN with 1/ε∞ of exact exchange (DD-r²SCAN), the middle-range hybrid HISS and plain r²SCAN. Each has its own band edges and its own curves, along the line between the two charges' minima. A small v is a vacancy. HSE06's levels passed their lab check, missing 55 measured ones, mostly in Si, Ge and GaN, by 0.13 eV on average (10% of the gap), while HISS's and r²SCAN's failed it. HSE06's differences within a host missed by 0.14 eV, nearly their own mean size, its only three in oxides were about 0.4 eV too shallow, and no gate oxide or silicon nitride was checked."], "members": [{"member": "(+2/+1)", "DD-r²SCAN": 2.05, "HISS": 2.1, "r²SCAN": 0.94}, {"member": "(+1/0)", "HSE06": 1.75, "DD-r²SCAN": 2.35, "HISS": 2.3, "r²SCAN": 1.24}, {"member": "(0/-1)", "HSE06": 5.09, "DD-r²SCAN": 5.61, "HISS": 5.69, "r²SCAN": 4.47}]}, {"quantity": "the mean of the two charges' relaxation energies, in eV", "methods_and_checks": ["DFT, in supercells of 120 to 224 sites, with the screened hybrid HSE06, r²SCAN with 1/ε∞ of exact exchange (DD-r²SCAN), the middle-range hybrid HISS and plain r²SCAN. Each has its own band edges and its own curves, along the line between the two charges' minima. A small v is a vacancy. These missed their lab check: 20 in HSE06, mostly in GaN, were too large by 0.17 eV on average (53% of their mean), as an offset and not a factor, though changes within a host were good to 28%."], "members": [{"member": "(+2/+1)", "HSE06": 1.3, "DD-r²SCAN": 1.35, "HISS": 1.39, "r²SCAN": 1.25}, {"member": "(+1/0)", "HSE06": 1.15, "DD-r²SCAN": 1.19, "HISS": 1.25, "r²SCAN": 1.09}, {"member": "(0/-1)", "HSE06": 0.81, "DD-r²SCAN": 0.87, "HISS": 0.89, "r²SCAN": 0.8}], "agreement": {"margin": 0.03, "all methods": {"on_each_member's_sign": {"agree": 3, "disagree": 0}, "on_each_pair's_order": {"agree": 3, "disagree": 0}}, "DD-r²SCAN against HSE06": {"on_each_member's_sign": {"agree": 3, "disagree": 0}, "on_each_pair's_order": {"agree": 3, "disagree": 0}, "mean_difference": 0.05, "mean_absolute_difference_as_percent_of_the_mean_size": 4.6, "mean_absolute_difference_in_changes_between_members_as_percent_of_their_mean_size": 4.1}, "HISS against HSE06": {"on_each_member's_sign": {"agree": 3, "disagree": 0}, "on_each_pair's_order": {"agree": 3, "disagree": 0}, "mean_difference": 0.09, "mean_absolute_difference_as_percent_of_the_mean_size": 8.3, "mean_absolute_difference_in_changes_between_members_as_percent_of_their_mean_size": 4.1}, "r²SCAN against HSE06": {"on_each_member's_sign": {"agree": 3, "disagree": 0}, "on_each_pair's_order": {"agree": 3, "disagree": 0}, "mean_difference": -0.04, "mean_absolute_difference_as_percent_of_the_mean_size": 3.7, "mean_absolute_difference_in_changes_between_members_as_percent_of_their_mean_size": 10.2}}}, {"quantity": "the classical barrier to capturing an electron, in eV, where the level is in the gap and the curves give one under 2.5", "methods_and_checks": ["DFT, in supercells of 120 to 224 sites, with the screened hybrid HSE06, r²SCAN with 1/ε∞ of exact exchange (DD-r²SCAN), the middle-range hybrid HISS and plain r²SCAN. Each has its own band edges and its own curves, along the line between the two charges' minima. A small v is a vacancy. These missed their lab check: half of 16 in HSE06 were 0.12 to 2.3 eV where the measured activation energy is under 0.09, so a high one doesn't show that the real capture is slow."], "members": [{"member": "(+2/+1)"}, {"member": "(+1/0)"}, {"member": "(0/-1)", "note": "DD-r²SCAN's and HISS's rest on an extended curve.", "HSE06": 0.03, "DD-r²SCAN": 0.01, "HISS": 0.0, "r²SCAN": 0.04}]}, {"quantity": "the classical barrier to capturing a hole, in eV, where the level is in the gap and the curves give one under 2.5", "methods_and_checks": ["DFT, in supercells of 120 to 224 sites, with the screened hybrid HSE06, r²SCAN with 1/ε∞ of exact exchange (DD-r²SCAN), the middle-range hybrid HISS and plain r²SCAN. Each has its own band edges and its own curves, along the line between the two charges' minima. A small v is a vacancy. These missed their lab check: half of 16 in HSE06 were 0.12 to 2.3 eV where the measured activation energy is under 0.09, so a high one doesn't show that the real capture is slow."], "members": [{"member": "(+2/+1)", "HSE06": 0.03, "r²SCAN": 0.02}, {"member": "(+1/0)", "note": "r²SCAN's rests on an extended curve.", "r²SCAN": 0.01}, {"member": "(0/-1)", "note": "HSE06's is over 2.5."}]}]}